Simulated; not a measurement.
{"material": "amorphous SiO₂/largely crystalline HfO₂ with an oxide layer of 75% Ho and 25% Ge", "family": "dipole layers between amorphous silica and largely crystalline hafnia", "design": {"dopant": "Ho", "codopant": "Ge", "share": 25}, "added_cations_1e14_per_cm2": {"Ge": 1.81, "Ho": 5.44}, "method": "Learned potentials made this structure. NEP89 quenched the two films, and PET-MAD relaxed them, and then, with every mass set to 25 u, melted the middle of the stack at 5000 K, held it at 3200 K for 4.5 ps, cooled it to 1400 K in 9 ps and then to 100 K, and relaxed it. r²SCAN in our DFT code at 500 eV (PAW, Γ point, dipole correction) then relaxed it for up to 12 steps, towards 0.12 eV/Å. Atoms tagged 0 stayed where the potentials put them, and those tagged 2 moved as one body. The undoped stacks' and crystalline oxides' values were calculated beforehand in our DFT code, with the same PAW files. A threshold shift is the vacuum step of a blank, which is the same stack with a layer of HfO₂, less this stack's. The learned potential is poor for open 4f shells, so it melted Y in place of Ho, and only the DFT relaxation tells the two apart. There Ho is trivalent, with its 4f electrons held in the core, so their levels are left out of the gap.", "check_against_measurements": "This method missed its check: for six elements, differences between mean shifts were 0.32 V off, where 0.25 was allowed and predicting no change gives 0.44. That supports a large change's direction, and not its size. The other quantities are unchecked. No measured shift was compared for Ge. No measured shift was compared for Ho.", "limits": "There is no silicon channel, gate metal or fixed charge, and the layer was put at the interface by hand. The potentials have no explicit long-range electrostatics. PET-MAD's energies favour large dipoles more than r²SCAN's do, so it probably exaggerates differences between layers. The slab's free faces can set its gap. The melt's height is fixed by an assumed volume for each oxide, which the added thickness mostly repeats.", "note": "This is one small glass. Its step scatters from glass to glass by 0.6 to 1.2 V, depending on the layer, so only the mean of many is a prediction. A state's shares are as our DFT code divides it among the atoms, and another division would give other shares.", "caution": "Some of these results are doubtful; see the notes after them.", "zero_of_the_shifts": "The blank only adds HfO₂ to HfO₂, which should shift nothing, yet its vacuum step lies 0.26 ± 0.05 V from that of the stack with no layer, for an unknown cause. So the zero of these shifts is unsure by about that much, and those from the blank were mostly more negative than the measured ones.", "threshold_shift_of_all_cells_V": {"mean": -0.332, "standard_error": 0.077, "cells": 127, "mean_from_the_stack_with_no_layer": -0.067}, "r2SCAN": {"vacuum_step_hafnia_less_silica_eV": -0.329, "slab_gap_eV": 3.632, "highest_filled_state_shares": {"O": 0.96, "Si": 0.0, "Hf": 0.04, "Ho": 0.0, "Ge": 0.0}, "lowest_empty_state_shares": {"O": 0.39, "Si": 0.0, "Hf": 0.6, "Ho": 0.01, "Ge": 0.0}, "threshold_shift_V": -0.218, "largest_force_left_eV_per_angstrom": 0.105, "dopants": {"Ge": {"effective_coordination_number": 4.44, "oxygen_bond_angstrom": 1.785, "share_of_its_oxygens_on_Si": 0.62, "share_of_its_oxygens_on_Hf": 0.12}, "Ho": {"effective_coordination_number": 5.67, "oxygen_bond_angstrom": 2.265, "share_of_its_oxygens_on_Si": 0.5, "share_of_its_oxygens_on_Hf": 0.58}}, "Si_O_Si_bridges": 40, "oxygens_on_one_Si": 16, "O_O_bonds": 0}, "structure_from_the_learned_potentials": {"cell_angstrom": [10.5, 10.5, 29.0], "elements": "O O Si Si O O O O O Si O O O Si Si Si O O Si O Si O O Si O Si O Si O O O O O O O Si Si O Si O Si Si Si O O O Si Si O Si O O O O Si O O Si O O O O O O Si O O O O O Si O Hf O O O O Hf Hf Hf O O O O O Hf O Hf O Hf O O O O Hf Hf O O Hf O O O Hf Hf Hf O O O O Hf O O Hf O O Hf Hf O O O O O O O O Hf O Hf O O O O Hf O O O Hf Hf O Hf O O Hf O Ho Ho O O O O O O Ge Ho O O O Ho Ho Ge O O Ho O O", "tags": "010111000101001111101011001110110110000000100001010000011011101101010011221212221111212121112222121211121222112221121122122111121112122122211212111111111111111111111", "positions_angstrom": [[4.548, 9.423, 6.216], [9.888, 3.453, 9.287], [1.286, 8.733, 8.825], [0.549, 2.408, 9.728], [4.268, 9.573, 11.221], [3.966, 1.693, 10.917], [8.358, 1.677, 8.386], [8.595, 7.397, 7.679], [8.01, 4.345, 7.491], [4.418, 5.684, 10.15], [7.079, 8.586, 5.726], [0.066, 1.33, 10.884], [4.397, 6.359, 8.603], [4.321, 5.8, 7.106], [6.381, 4.723, 12.16], [3.198, 9.646, 12.488], [8.853, 8.497, 10.005], [10.436, 4.622, 11.804], [9.166, 5.414, 11.32], [0.946, 1.65, 8.368], [9.38, 7.27, 9.057], [2.76, 8.645, 8.137], [6.304, 1.039, 9.793], [7.433, 3.979, 14.855], [8.089, 6.135, 5.5], [7.242, 4.876, 6.147], [4.171, 6.36, 13.843], [3.508, 2.721, 9.745], [5.228, 5.74, 16.377], [6.336, 0.711, 5.244], [2.516, 8.176, 12.758], [3.234, 6.195, 11.173], [6.229, 2.314, 7.283], [7.87, 4.481, 11.577], [5.444, 3.502, 12.447], [0.662, 1.818, 6.757], [0.393, 9.435, 6.15], [3.767, 2.085, 8.218], [6.037, 2.273, 5.686], [2.039, 2.406, 6.181], [8.977, 3.139, 7.955], [6.831, 1.205, 8.284], [0.676, 10.398, 11.36], [0.237, 0.528, 5.851], [6.647, 10.227, 7.663], [4.456, 2.57, 5.545], [3.451, 2.866, 6.8], [8.835, 8.475, 11.612], [1.895, 8.942, 5.708], [3.005, 6.564, 12.763], [9.952, 2.892, 6.672], [6.951, 3.549, 5.174], [3.434, 4.455, 7.083], [9.718, 8.455, 5.557], [8.378, 7.651, 6.092], [4.308, 4.106, 9.815], [1.962, 3.07, 10.161], [3.227, 8.516, 6.563], [10.158, 9.346, 12.119], [1.687, 5.909, 13.53], [1.914, 0.154, 12.34], [3.613, 6.975, 6.236], [1.001, 7.115, 16.07], [5.755, 5.838, 11.106], [6.135, 9.835, 6.166], [9.006, 5.902, 9.788], [0.512, 7.299, 9.002], [9.18, 6.936, 12.164], [0.296, 9.447, 7.763], [5.799, 5.492, 6.54], [9.802, 0.468, 15.127], [1.355, 9.591, 10.15], [1.433, 0.348, 22.296], [5.268, 9.102, 21.817], [6.989, 3.826, 20.268], [0.065, 0.352, 23.769], [8.658, 0.32, 13.95], [9.27, 2.097, 23.396], [1.432, 7.348, 22.295], [9.27, 9.096, 23.399], [6.774, 2.204, 17.85], [3.578, 1.085, 15.908], [6.513, 0.494, 20.155], [3.954, 10.276, 13.726], [5.313, 7.351, 23.775], [2.381, 7.874, 18.248], [8.125, 0.347, 23.824], [5.611, 4.007, 17.188], [2.545, 2.098, 22.012], [9.643, 3.764, 16.823], [0.698, 8.984, 18.022], [6.94, 5.165, 13.76], [0.066, 7.35, 23.77], [8.125, 3.848, 23.823], [4.017, 9.096, 23.4], [6.682, 7.348, 22.301], [3.481, 7.859, 16.594], [0.018, 5.604, 21.812], [0.277, 5.807, 19.565], [7.793, 2.098, 22.013], [2.092, 5.766, 18.441], [7.654, 4.604, 16.398], [2.09, 2.28, 15.918], [1.432, 3.848, 22.295], [9.724, 7.732, 17.015], [8.124, 7.347, 23.826], [5.313, 0.35, 23.774], [7.794, 5.599, 22.012], [8.945, 3.5, 14.606], [4.629, 0.174, 19.429], [7.796, 9.097, 22.013], [5.314, 3.85, 23.775], [4.017, 5.597, 23.401], [3.573, 1.817, 19.154], [1.221, 0.234, 20.167], [4.018, 2.096, 23.402], [7.292, 0.355, 16.966], [9.423, 7.47, 19.198], [0.018, 9.102, 21.812], [5.267, 5.602, 21.818], [3.485, 3.713, 16.785], [0.065, 3.849, 23.768], [2.872, 3.849, 23.823], [8.884, 7.066, 15.284], [3.534, 9.06, 19.239], [7.631, 2.185, 19.671], [4.775, 4.385, 18.91], [6.682, 0.347, 22.302], [5.468, 10.237, 17.691], [0.801, 4.109, 15.749], [1.254, 3.846, 20.113], [2.873, 0.347, 23.824], [2.986, 3.702, 18.795], [0.018, 2.103, 21.81], [2.546, 9.098, 22.009], [1.264, 7.467, 20.162], [9.269, 5.598, 23.397], [6.681, 3.848, 22.301], [5.266, 2.103, 21.817], [0.355, 1.947, 19.588], [9.244, 0.579, 19.546], [2.872, 7.348, 23.822], [10.22, 9.283, 19.772], [2.545, 5.598, 22.011], [6.686, 6.829, 15.196], [4.462, 9.631, 15.763], [6.09, 3.135, 15.183], [8.18, 9.091, 17.184], [9.317, 3.082, 18.792], [9.91, 5.528, 17.726], [6.367, 0.499, 15.213], [9.098, 1.264, 16.412], [7.044, 10.104, 13.678], [0.206, 7.649, 14.119], [6.197, 8.712, 14.446], [1.196, 2.472, 17.806], [10.355, 9.458, 15.382], [0.604, 3.659, 13.564], [4.648, 2.058, 13.89], [5.272, 0.524, 11.062], [7.51, 9.072, 12.23], [0.538, 1.48, 14.731], [2.912, 5.799, 15.7], [2.692, 3.091, 14.146], [6.139, 0.772, 12.577]]}, "structure_after_r2SCAN": {"cell_angstrom": [10.5, 10.5, 29.0], "elements": "O O Si Si O O O O O Si O O O Si Si Si O O Si O Si O O Si O Si O Si O O O O O O O Si Si O Si O Si Si Si O O O Si Si O Si O O O O Si O O Si O O O O O O Si O O O O O Si O Hf O O O O Hf Hf Hf O O O O O Hf O Hf O Hf O O O O Hf Hf O O Hf O O O Hf Hf Hf O O O O Hf O O Hf O O Hf Hf O O O O O O O O Hf O Hf O O O O Hf O O O Hf Hf O Hf O O Hf O Ho Ho O O O O O O Ge Ho O O O Ho Ho Ge O O Ho O O", "tags": "010111000101001111101011001110110110000000100001010000011011101101010011221212221111212121112222121211121222112221121122122111121112122122211212111111111111111111111", "positions_angstrom": [[4.548, 9.423, 6.216], [9.888, 3.485, 9.266], [1.286, 8.733, 8.825], [0.54, 2.438, 9.71], [4.32, 9.7, 11.276], [3.987, 1.794, 10.923], [8.358, 1.677, 8.386], [8.595, 7.397, 7.679], [8.01, 4.345, 7.491], [4.42, 5.75, 10.152], [7.079, 8.586, 5.726], [0.031, 1.351, 10.826], [4.397, 6.359, 8.603], [4.321, 5.8, 7.106], [6.419, 4.893, 12.122], [3.232, 9.856, 12.516], [8.867, 8.574, 9.987], [10.494, 4.752, 11.715], [9.184, 5.512, 11.308], [0.946, 1.65, 8.368], [9.374, 7.318, 9.062], [2.76, 8.645, 8.137], [6.305, 1.087, 9.782], [7.51, 4.327, 14.797], [8.089, 6.135, 5.5], [7.242, 4.876, 6.147], [4.202, 6.608, 13.8], [3.501, 2.775, 9.735], [5.299, 6.208, 16.298], [6.336, 0.711, 5.244], [2.548, 8.387, 12.746], [3.261, 6.339, 11.159], [6.229, 2.314, 7.283], [7.904, 4.564, 11.584], [5.458, 3.7, 12.409], [0.662, 1.818, 6.757], [0.393, 9.435, 6.15], [3.767, 2.085, 8.218], [6.037, 2.273, 5.686], [2.039, 2.406, 6.181], [8.977, 3.139, 7.955], [6.831, 1.205, 8.284], [0.696, 10.461, 11.326], [0.237, 0.528, 5.851], [6.647, 10.227, 7.663], [4.456, 2.57, 5.545], [3.451, 2.866, 6.8], [8.843, 8.577, 11.6], [1.895, 8.942, 5.708], [3.031, 6.78, 12.73], [9.952, 2.892, 6.672], [6.951, 3.549, 5.174], [3.434, 4.455, 7.083], [9.718, 8.455, 5.557], [8.378, 7.651, 6.092], [4.275, 4.172, 9.831], [1.95, 3.107, 10.131], [3.227, 8.516, 6.563], [10.197, 9.408, 12.107], [1.695, 6.166, 13.482], [1.92, 0.307, 12.287], [3.613, 6.975, 6.236], [1.083, 7.563, 15.972], [5.794, 5.961, 11.029], [6.135, 9.835, 6.166], [8.961, 5.96, 9.775], [0.512, 7.299, 9.002], [9.159, 7.032, 12.135], [0.296, 9.447, 7.763], [5.799, 5.492, 6.54], [9.876, 0.854, 15.031], [1.367, 9.609, 10.139], [1.458, 0.974, 22.158], [5.292, 9.728, 21.679], [7.036, 4.443, 20.118], [0.089, 0.978, 23.631], [8.753, 0.682, 13.825], [9.294, 2.724, 23.258], [1.457, 7.974, 22.157], [9.294, 9.722, 23.261], [6.824, 2.726, 17.754], [3.681, 1.474, 15.885], [6.561, 1.088, 20.042], [3.962, 10.566, 13.727], [5.338, 7.977, 23.637], [2.429, 8.39, 18.126], [8.149, 0.974, 23.686], [5.663, 4.48, 17.11], [2.569, 2.724, 21.874], [9.75, 4.29, 16.729], [0.764, 9.525, 17.869], [6.968, 5.459, 13.66], [0.09, 7.977, 23.631], [8.149, 4.475, 23.685], [4.042, 9.723, 23.262], [6.706, 7.974, 22.163], [3.548, 8.278, 16.493], [0.042, 6.23, 21.674], [0.334, 6.371, 19.448], [7.817, 2.724, 21.874], [2.156, 6.285, 18.31], [7.715, 5.067, 16.28], [2.196, 2.669, 15.859], [1.457, 4.474, 22.157], [9.772, 8.27, 16.886], [8.149, 7.973, 23.688], [5.338, 0.976, 23.635], [7.818, 6.225, 21.874], [9.044, 3.909, 14.555], [4.683, 0.689, 19.35], [7.82, 9.724, 21.875], [5.338, 4.476, 23.637], [4.041, 6.224, 23.263], [3.631, 2.325, 19.027], [1.258, 0.815, 20.029], [4.042, 2.723, 23.264], [7.367, 0.856, 16.921], [9.497, 8.02, 19.067], [0.043, 9.728, 21.674], [5.291, 6.229, 21.68], [3.558, 4.158, 16.688], [0.089, 4.476, 23.629], [2.897, 4.475, 23.685], [8.935, 7.49, 15.18], [3.569, 9.596, 19.088], [7.671, 2.784, 19.57], [4.798, 4.918, 18.808], [6.707, 0.973, 22.163], [5.549, 10.72, 17.64], [0.924, 4.556, 15.66], [1.289, 4.425, 19.989], [2.897, 0.974, 23.686], [3.035, 4.218, 18.694], [0.042, 2.729, 21.672], [2.571, 9.724, 21.871], [1.318, 8.047, 20.022], [9.294, 6.224, 23.259], [6.706, 4.475, 22.163], [5.291, 2.73, 21.679], [0.378, 2.516, 19.478], [9.282, 1.13, 19.387], [2.896, 7.974, 23.684], [10.282, 9.854, 19.622], [2.569, 6.224, 21.872], [6.751, 7.151, 15.044], [4.583, 10.013, 15.76], [6.165, 3.498, 15.145], [8.236, 9.586, 17.094], [9.351, 3.636, 18.668], [9.984, 6.048, 17.613], [6.464, 0.884, 15.15], [9.167, 1.664, 16.293], [7.152, 10.412, 13.658], [0.274, 7.954, 14.052], [6.244, 9.08, 14.459], [1.225, 2.993, 17.704], [10.399, 9.829, 15.286], [0.724, 3.986, 13.54], [4.746, 2.326, 13.903], [5.3, 0.648, 11.09], [7.579, 9.252, 12.263], [0.625, 1.858, 14.662], [2.954, 6.234, 15.69], [2.793, 3.373, 14.071], [6.196, 1.001, 12.551]]}, "notes_on_the_results": {"known_limit": "Where our DFT code holds a lanthanide's 4f shell in the core, it uses pslibrary's PAW files with an added f projector. That projector was set by agreement with VASP, so a repeat in VASP isn't wholly independent. "}, "run_times": ["melt and quench of 2 cells with the learned potential PET-MAD, 64 runs (165 atoms): 2,125 to 6,753 s each on 4 vCPUs (AMD EPYC, Intel Xeon).", "r²SCAN relaxation in our DFT code, 128 runs (165 atoms): 125 to 867 s each on 16 vCPUs (AMD EPYC, Intel Xeon).", "HSE06 single point in our DFT code, 4 runs (165 atoms): 452 to 1,089 s each on 16 vCPUs (AMD EPYC, Intel Xeon)."]}